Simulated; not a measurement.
{"formula": "Mg6Cd2Ga", "space_group": "P-62m", "property": "electric field gradients and quadrupole couplings", "method": {"name": "r²SCAN", "program": "dft", "known_error": "In our tests on 74 crystals, 83 quadrupole couplings of various elements lay typically 10% from the measured ones, and within 25% four times in five, though small ones can be far off."}, "notes": ["The gradients are for atoms at rest. Vzz is the tensor's principal value of largest size. A coupling is the size of eQVzz/h, for the isotope's tabulated quadrupole moment Q (Stone, IAEA, INDC(NDS)-0833, 2021). A site's number counts its element's sites in the structure's order."], "caution": "Some of these results are doubtful; see the notes after them.", "values": {"sites": {"Mg1": {"Vzz_1e21_V_per_m2": 0.39, "asymmetry": 0.49, "isotope": "25Mg", "quadrupole_coupling_size_MHz": 1.86, "highest_NQR_line_MHz": 0.536}, "Mg2": {"Vzz_1e21_V_per_m2": 0.31, "asymmetry": 0.2, "isotope": "25Mg", "quadrupole_coupling_size_MHz": 1.47, "highest_NQR_line_MHz": 0.437}, "Cd": {"Vzz_1e21_V_per_m2": 7.2, "asymmetry": 0.0}, "Ga": {"Vzz_1e21_V_per_m2": 5.25, "asymmetry": 0.0, "Vzz_axis": "along c", "isotope": "69Ga", "quadrupole_coupling_size_MHz": 21.7, "highest_NQR_line_MHz": 10.8}}}, "structure": {"cell": {"a": 8.089, "c": 3.318}, "sites": [["Mg", "3f", 0.2783, 0, 0], ["Mg", "3g", 0.628, 0, 0.5], ["Cd", "2c", "1/3", "2/3", 0], ["Ga", "1b", 0, 0, 0.5]], "relaxed_in": "r²SCAN", "starting_structure": "a calculated one from the Alexandria database"}, "ground_state": {"method": "r²SCAN", "program": "dft", "energy_above_hull_meV_per_atom": 0, "magnetic_order": "none"}, "notes_on_the_results": {"notes": ["At Ga, a coarser mesh of k-points changes the gradient by 21%.", "By Löwdin's projections, Ga's p orbital along the axis of Vzz holds 0.95 electrons, and the two across it 1.37 each on average. These counts move charge from anions to cations, so they compare only between sites with like neighbours, and to about 0.03 electron. In our tests such counts followed large changes of a gradient, but not always those of about 10%.", "At Mg1, Mg2 and Cd, a coarser mesh of k-points may change the gradient by up to a quarter, or by 0.04 × 10²¹ V/m² where it is small.", "The remaining notes are on the crystal's structure and ground state.", "The crystal's relaxation moved far from the starting structure."]}, "run_times": {"this_property": ["r²SCAN single point with electric field gradients (9 atoms, 2,500 k-points): 15 s on 16 vCPUs (Intel Xeon).", "r²SCAN single point with electric field gradients (9 atoms, 1,216 k-points): 43 s on 4 vCPUs (Intel Xeon).", "r²SCAN single point (9 atoms, 540 k-points): 53 s on 4 vCPUs (Intel Xeon).", "Together these used 10 vCPU-minutes."]}}